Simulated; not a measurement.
{"formula": "Cs2AgMnSe4", "space_group": "Fddd", "property": "Bader charges", "method": {"name": "r²SCAN+rVV10, with Bader's analysis of the density", "program": "our DFT code", "known_error": "In our tests on over 100 crystals, our DFT code's and VASP's mean charges of an element differed by 0.01 e in the median, and by about 0.3 e at most, in perchlorates, where our DFT code's match a calculation with all the electrons."}, "notes": ["A Bader charge is not an oxidation state: in a salt it's usually smaller, and in an alloy it also counts how the atoms share the space.", "Our own script averages the atoms' charges, and gives any maximum of the density on a bond between two like atoms of a non-metal or metalloid to those atoms.", "Electrons between the atoms, as in an electride, count as an atom's unless the density has a maximum there.", "The remaining notes are on the crystal's structure and ground state.", "r²SCAN+rVV10 can give a metal moments that are too large, or that the real one lacks, and can choose the wrong order."], "caution": "The crystal's structure or ground state is in some doubt; see the notes after the results.", "values": {"mean_charges_e": {"Cs": 0.8, "Ag": 0.25, "Mn": 1.0, "Se": -0.71}, "mean_basin_volumes_Å3": {"Cs": 38.6, "Ag": 22.2, "Mn": 11.7, "Se": 36.2}}, "structure": {"origin_choice": 2, "cell": {"a": 6.081, "b": 13.935, "c": 24.163}, "sites": [["Cs", "16g", 0.125, 0.125, 0.3044], ["Ag", "8a", 0.125, 0.125, 0.125], ["Mn", "8b", 0.125, 0.125, 0.625], ["Se", "32h", 0.0841, 0.2803, 0.8184]], "relaxed_in": "r²SCAN+rVV10", "starting_structure": "a calculated one from the Alexandria database"}, "ground_state": {"method": "r²SCAN+rVV10", "program": "our DFT code", "energy_above_hull_meV_per_atom": 103, "magnetic_order": "ferromagnetic"}, "notes_on_the_results": {"notes": ["The remaining notes are on the crystal's structure and ground state.", "The gap depends on the magnetic order: on the k-points of the final runs in r²SCAN+rVV10, an order with opposed spins at +6.1 meV per Mn has a gap of about 0.3 eV, where the given order has none.", "The ground state's bands, in r²SCAN+rVV10, touch or overlap only slightly, and that functional can close a real gap."]}, "run_times": {"this_property": ["Our DFT code, r²SCAN+rVV10 single point with Bader charges (16 atoms, 240 k-points, spin-polarised): 3.4 min on 16 vCPUs (Intel Xeon)."]}}